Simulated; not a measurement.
{"formula": "Sr3IrO6", "space_group": "P1", "property": "Mössbauer parameters", "of": {"nucleus": "193Ir"}, "method": {"name": "r²SCAN", "program": "dft", "known_error": "These runs use the DFT code's usual PAW data, as the ground state did."}, "notes": ["The hyperfine field rests on the calculated magnetic order, leaves out its orbital and dipolar parts, which can be as large, and isn't given as a value. It has hardly been tested at this nucleus, and may be several times off.", "Spin–orbit coupling is left out, which can move the gradients at and beside Ir. In our tests it moved some heavy elements' by next to nothing, and Bi's in Bi₂Se₃ by over half.", "The gradients are those of the magnetic state, whose order, uneven filling of the orbitals or slight distortion can give a site a gradient or an asymmetry that the structure's symmetry forbids.", "The gradient at Ir depends on how its open d shell is filled, which spin–orbit coupling, left out here, can change. In our tests on four salts of Fe with nearly degenerate d orbitals, the splittings were mostly 1.6 to 3 times too large.", "The remaining notes are on the crystal's structure and ground state.", "With spin–orbit coupling a gap in r²SCAN is usually too narrow, so it needn't be nearer the real one than the gap without.", "The magnetic orders were compared without spin–orbit coupling, which is strong on Ir, and can change which is lowest.", "r²SCAN can choose the wrong magnetic order, or give one to a crystal that really has none."], "caution": "The crystal's structure or ground state is in some doubt; see the notes after the results.", "structure": {"cell": {"a": 10.078, "b": 10.119, "c": 10.12, "alpha": 80.69, "beta": 71.33, "gamma": 60.66}, "sites": [["Sr", "1a", 0, 0, 0], ["Sr", "1a", 0.0034, 0.911, 0.3414], ["Sr", "1a", 0.0477, 0.3096, 0.0337], ["Sr", "1a", 0.1101, 0.6331, 0.8205], ["Sr", "1a", 0.1849, 0.9523, 0.6004], ["Sr", "1a", 0.3081, 0.2369, 0.3288], ["Sr", "1a", 0.3253, 0.574, 0.4484], ["Sr", "1a", 0.3328, 0.653, 0.0712], ["Sr", "1a", 0.4062, 0.968, 0.8441], ["Sr", "1a", 0.4421, 0.3072, 0.9481], ["Sr", "1a", 0.5463, 0.2241, 0.5733], ["Sr", "1a", 0.5924, 0.8779, 0.4676], ["Sr", "1a", 0.6305, 0.6246, 0.259], ["Sr", "1a", 0.7015, 0.9214, 0.0402], ["Sr", "1a", 0.7244, 0.5967, 0.9003], ["Sr", "1a", 0.8156, 0.2536, 0.7742], ["Sr", "1a", 0.8948, 0.2926, 0.4053], ["Sr", "1a", 0.9274, 0.594, 0.5539], ["Ir", "1a", 0.1738, 0.2685, 0.6873], ["Ir", "1a", 0.3433, 0.9436, 0.1862], ["Ir", "1a", 0.5016, 0.6077, 0.6971], ["Ir", "1a", 0.6627, 0.275, 0.2046], ["Ir", "1a", 0.8504, 0.9305, 0.6827], ["Ir", "1a", 1.0018, 0.6025, 0.1949], ["O", "1a", 0.0536, 0.2716, 0.5719], ["O", "1a", 0.0644, 0.7758, 0.5808], ["O", "1a", 0.0631, 0.3918, 0.2417], ["O", "1a", 0.0913, 0.1484, 0.8241], ["O", "1a", 0.1087, 0.6181, 0.3145], ["O", "1a", 0.1754, 0.0616, 0.3373], ["O", "1a", 0.1885, 0.532, 0.0344], ["O", "1a", 0.2111, 0.9555, 0.0806], ["O", "1a", 0.2527, 0.3811, 0.5449], ["O", "1a", 0.2903, 0.2607, 0.809], ["O", "1a", 0.3001, 0.7639, 0.8106], ["O", "1a", 0.3269, 0.7664, 0.2777], ["O", "1a", 0.3559, 0.0809, 0.6008], ["O", "1a", 0.368, 0.1119, 0.081], ["O", "1a", 0.4028, 0.4869, 0.6912], ["O", "1a", 0.4473, 0.3986, 0.1967], ["O", "1a", 0.4503, 0.7127, 0.5272], ["O", "1a", 0.5, 0.9187, 0.2692], ["O", "1a", 0.5226, 0.8022, 0.0416], ["O", "1a", 0.5515, 0.4973, 0.8702], ["O", "1a", 0.6034, 0.7286, 0.7017], ["O", "1a", 0.6026, 0.1357, 0.3267], ["O", "1a", 0.617, 0.3868, 0.3699], ["O", "1a", 0.645, 0.0848, 0.7852], ["O", "1a", 0.7072, 0.4566, 0.6039], ["O", "1a", 0.7083, 0.1699, 0.0355], ["O", "1a", 0.7333, 0.4143, 0.0898], ["O", "1a", 0.7747, 0.9071, 0.5434], ["O", "1a", 0.8214, 0.7774, 0.8004], ["O", "1a", 0.8163, 0.6485, 0.3521], ["O", "1a", 0.8831, 0.6075, 0.0725], ["O", "1a", 0.8833, 0.1587, 0.2132], ["O", "1a", 0.8837, 0.091, 0.5673], ["O", "1a", 0.9467, 0.8123, 0.1445], ["O", "1a", 0.9505, 0.9481, 0.8066], ["O", "1a", 0.9991, 0.4497, 0.78]], "relaxed_in": "r²SCAN", "starting_structure": "a guess, made by putting other elements into another crystal's structure, and relaxing or resizing it with learned potentials"}, "values": {"sites": {"Ir1": {"isomer_shift_mm_per_s": 1.04, "quadrupole_splitting_mm_per_s": -0.96, "Vzz_1e21_V_per_m2": -5.79, "asymmetry": 0.69, "Vzz_axis": "at 68° to its shortest bond (to O)", "contact_hyperfine_field_T": null}, "Ir2": {"isomer_shift_mm_per_s": 1.04, "quadrupole_splitting_mm_per_s": -1.1, "Vzz_1e21_V_per_m2": -6.71, "asymmetry": 0.64, "Vzz_axis": "towards a neighbouring O", "contact_hyperfine_field_T": null}, "Ir3": {"isomer_shift_mm_per_s": 0.89, "quadrupole_splitting_mm_per_s": 1.06, "Vzz_1e21_V_per_m2": 6.83, "asymmetry": 0.22, "Vzz_axis": "towards a neighbouring O", "contact_hyperfine_field_T": null}, "Ir4": {"isomer_shift_mm_per_s": 0.89, "quadrupole_splitting_mm_per_s": 1.66, "Vzz_1e21_V_per_m2": 10.3, "asymmetry": 0.52, "Vzz_axis": "towards a neighbouring O", "contact_hyperfine_field_T": null}, "Ir5": {"isomer_shift_mm_per_s": 1.04, "quadrupole_splitting_mm_per_s": 2.4, "Vzz_1e21_V_per_m2": 15.2, "asymmetry": 0.4, "Vzz_axis": "towards a neighbouring O", "contact_hyperfine_field_T": null}, "Ir6": {"isomer_shift_mm_per_s": 0.93, "quadrupole_splitting_mm_per_s": 0.6, "Vzz_1e21_V_per_m2": 3.69, "asymmetry": 0.59, "Vzz_axis": "at 41° to its shortest bond (to O)", "contact_hyperfine_field_T": null}}, "mean_isomer_shift_mm_per_s": 0.97}, "ground_state": {"method": "r²SCAN", "program": "dft", "energy_above_hull_meV_per_atom": 0, "magnetic_order": "antiferromagnetic"}, "notes_on_the_results": {"notes": ["The parameters are for atoms at rest. Velocities are for the γ ray of 73 keV. The splitting has the sign of eQVzz, for the ground level's tabulated quadrupole moment Q of +751 mb (Stone, IAEA, INDC(NDS)-0833, 2021). A site's number counts its element's sites in the structure's order.", "At Ir1 the calculation gives a contact hyperfine field of size 89.5 T.", "At Ir2 the calculation gives a contact hyperfine field of size 90.3 T.", "At Ir3 the calculation gives a contact hyperfine field of size 89.9 T.", "At Ir4 the calculation gives a contact hyperfine field of size 88.5 T.", "At Ir5 the calculation gives a contact hyperfine field of size 89.0 T.", "At Ir6 the calculation gives a contact hyperfine field of size 91.9 T.", "By Löwdin's projections in the DFT code, Ir3's d orbitals hold 6.52 electrons, and dxy + dx²−y² − (dxz + dyz)/2 − dz² is −0.02, with z along the axis of Vzz; Ir4's d orbitals hold 6.52 electrons, and dxy + dx²−y² − (dxz + dyz)/2 − dz² is −0.01, with z along the axis of Vzz; Ir5's d orbitals hold 6.55 electrons, and dxy + dx²−y² − (dxz + dyz)/2 − dz² is −0.01, with z along the axis of Vzz. These counts move charge from anions to cations, so they compare only between sites with like neighbours, and to about 0.03 electron. A positive imbalance makes Vzz more positive, but uneven p orbitals, which aren't counted, often outweigh it.", "The isomer shift is against Ir metal, from the density at the nucleus by a straight line that is fitted to the measured shifts of 7 sites. So few sites make the known error itself unsure, and five of them are complex ions, which we calculated in salts of our own choice.", "The remaining notes are on the crystal's structure and ground state.", "The ground state's band edges weren't searched for again with spin–orbit coupling, so its gap with that may be too wide.", "Without a U, the gap in r²SCAN of a compound with moments on an open d shell can be several times too narrow."]}, "run_times": {"this_property": ["r²SCAN single point with electric field gradients (120 atoms, 32 k-points, spin-polarised): 12 min on 60 vCPUs (Intel Xeon).", "r²SCAN single point (120 atoms, 32 k-points, spin-polarised): 20 min on 32 vCPUs (AMD EPYC).", "Together these used 22 vCPU-hours."]}}